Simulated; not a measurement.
{"formula": "HfC", "space_group": "Fm-3m", "property": "relaxed structure and ground state", "method": {"name": "r²SCAN0", "program": "dft", "in_general": "The crystal is relaxed with density functional theory in a plane-wave PAW code, using r²SCAN0, a hybrid of r²SCAN with a quarter of exact exchange, with spin. DFT starts from a learned potential's guess (PET-MAD or PET-OMat) where that lies near the starting structure, and from the starting structure too where the guess goes far. A few collinear magnetic orders are tried wherever a moment survives, and the relaxation keeps the starting symmetry unless such an order lowers it. All this is at 0 K, for perfectly ordered crystals, without zero-point energy, spin–orbit coupling, a Hubbard U or long-range dispersion forces. Here r²SCAN relaxes each crystal first and searches its magnetic orders. r²SCAN0 then relaxes it again on a coarser k-mesh, and its energy is corrected to the usual mesh by the change that r²SCAN shows between the two. In HSE06, where we tested it, that leaves an error of about 2 meV per atom in an insulator, and up to 20 in a metal. Where both functionals give a crystal no moments and a gap of over 0.15 eV, and r²SCAN shows that the coarser mesh displaces its structure, that is corrected in the same way."}, "notes": ["r²SCAN0 began from r²SCAN's result, and ran on a coarser k-mesh. Its energy is corrected to the usual mesh by the change that r²SCAN shows between the two, which in a metal leaves it uncertain by 5 to 20 meV per atom."], "structure": {"cell": {"a": 4.639}, "sites": [["Hf", "4a", 0, 0, 0], ["C", "4b", 0.5, 0.5, 0.5]], "relaxed_in": "r²SCAN0", "starting_structure": "a calculated one from the Materials Project", "before_relaxation": {"space_group": "Fm-3m", "cell": {"a": 4.634}, "sites": [["Hf", "4a", 0, 0, 0], ["C", "4b", 0.5, 0.5, 0.5]]}}, "values": {"volume_Å3_per_atom": 12.48, "density_g_per_cm3": 12.68, "formation_energy_eV_per_atom": -1.123, "band_gap_eV": 0.0, "magnetic_order": "none"}, "notes_on_the_results": {"notes": ["Relaxed HfC: space group Fm-3m, 2 atoms in the primitive cell, 12.48 Å³ per atom, 12.68 g/cm³", "Neighbours: Hf has 6 C at 2.32 Å and 12 Hf at 3.28 Å [HfC₆ octahedron]. C has 6 Hf at 2.32 Å.", "Formation energy: −1.123 eV per atom, from hcp Hf (space group P6_3/mmc) and graphite (space group P6_3/mmc).", "Magnetism: no moments. No lower state with moments came from a search in r²SCAN.", "r²SCAN had relaxed the crystal to 12.49 Å³ per atom.", "Band gap (r²SCAN0): none, so it is a metal."]}, "run_times": {"this_calculation": ["r²SCAN single point, 6 runs (2 atoms): from 1 s (12×12×12 k-mesh) to 6 s (13×13×13 k-mesh, spin-polarised, light settings) on 4 vCPUs, summing to 19 s.", "r²SCAN relaxation, 2 runs (2 atoms, 4 steps): 6 s (15×15×15 k-mesh) and 12 s (20×20×20 k-mesh) on 4 vCPUs (Intel Xeon).", "r²SCAN0 relaxation (2 atoms, 12×12×12 k-mesh, 4 steps): 77 s on 16 vCPUs (AMD EPYC).", "Together these used 23 vCPU-minutes."]}}